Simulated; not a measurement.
{"formula": "SrTe3", "space_group": "P4/mmm", "property": "optical response and colour of a metal", "method": {"name": "r²SCAN+rVV10", "program": "dft", "known_error": "In our tests on 21 metals, its reflectance near 633 nm missed the measured one by 4 percentage points in the median, but by 19 to 28 in copper, TiN and AuAl₂, and in an earlier test by 38 in VN."}, "notes": ["The spectrum is that of independent particles, without local fields or spin–orbit coupling. The free electrons' damping isn't calculated, but taken as 0.1 eV. The transitions between bands are smeared by 0.1 eV, and their lifetimes, which would smooth peaks and dips, are left out.", "A reflectance is a flat surface's at normal incidence, and the colour is that of its mirror reflection in daylight. They and ε are means over polarisations. The film is free-standing and has that mean ε, and the sunlight is AM1.5G. The sphere is far smaller than the wavelength, and a value for a range is a mean over photon energy.", "The lowest plasmon is taken as the first energy at which ε₁ rises through zero with an ε₂ under 2, or under 5 if that zero is sharp. The strongest peak of energy loss can lie far higher."], "caution": "The crystal's structure or ground state is in some doubt; see the notes after the results.", "structure": {"cell": {"a": 4.595, "c": 6.572}, "sites": [["Sr", "1a", 0, 0, 0], ["Te", "1b", 0, 0, 0.5], ["Te", "1c", 0.5, 0.5, 0], ["Te", "1d", 0.5, 0.5, 0.5]], "relaxed_in": "r²SCAN+rVV10", "starting_structure": "a calculated one from the Alexandria database"}, "values": {"unscreened_plasma_energy_of_free_electrons_eV": 7.3, "least_unscreened_plasma_energy_over_polarisations_eV": 7.18, "polarisation_of_plasmon_and_onset": "none, as they are those of the mean ε", "lowest_plasmon_eV": 3.29, "interband_onset_eV": null, "width_of_clear_window_above_plasmon_eV": 0.0, "reflectance_percent": {"450 nm": 61, "550 nm": 85, "633 nm": 92, "650 nm": 93}, "permittivity_at_633_nm": {"ε1": -9.2, "ε2": 1.3}, "interband_ε2": {"0.5 eV": 3.4, "0.75 eV": 0.91, "1 eV": 0.39, "1.25 eV": 0.21, "1.5 eV": 0.14, "2 eV": 0.63, "3 eV": 1.2, "5 eV": 3.9}, "plasmonic_quality_−ε1/ε2_at_633_nm": 7.2, "colour_CIELAB": {"L*": 94, "a*": -3, "b*": 19, "C*": 19}, "sunlight_absorbed_by_an_opaque_piece_percent": 14, "daylight_through_a_10_nm_film_percent": 76, "width_of_hyperbolic_range_eV": 0.0, "absorption_of_a_small_sphere_in_water_um2_per_um3": {"400 to 700 nm": 76, "700 to 1350 nm": 0.89}, "mean_interband_ε2_from_800_to_2500_nm": 0.7}, "ground_state": {"method": "r²SCAN+rVV10", "program": "dft", "energy_above_hull_meV_per_atom": 98, "magnetic_order": "none"}, "notes_on_the_results": {"notes": ["The free electrons' plasma energy is 7.30 eV (7.4 across c and 7.2 along c). With the transitions between bands, the lowest plasmon lies at 3.29 eV, where the mean ε₁ rises through zero and ε₂, with the free electrons' part, is 1.5. By axis, the lowest plasmons are: 3.31 eV across c and 3.26 eV along c.", "Up to 8 eV, the mean ε₂ of the transitions between bands has a local peak of 7.4 at 7.0 eV. It is already over 1 at 0.3 eV, the lowest energy that is looked at, so no onset is given. But it falls under 1 higher up. Counting only energies below 5 eV, it stays there longest from 0.73 eV, and that stretch ends at 2.80 eV. It is over 1 at the plasmon, so no clear window, in which it would stay under 1, opens there.", "At 633 nm, depending on the polarisation, it reflects 94% across c and 88% along c, a contrast of 6 points.", "Between 0.5 and 5 eV, a small sphere of it in water absorbs with its most prominent peak at 2.55 eV, where its cross-section for each volume is 242 μm² per μm³ and ε is −3.5 + 0.99i. The sphere's plasmon needs ε₁ near −3.5 and a small ε₂.", "From 6.43 eV to 7.07 eV, ε₁ is negative for one polarisation and positive for another. But to count as hyperbolic it has to be larger in size than ε₂ in both, and no such range is 0.05 eV wide. Within that stretch it comes nearest at 6.88 eV, where ε is 1.4 + 6.5i across c and −1.6 + 7.7i along c.", "The remaining notes are on the crystal's structure and ground state.", "Another structure of this formula, one built by analogy with a form of BaTe₃, in space group P4/mbm, lies 14 meV per atom below the crystal."]}, "run_times": {"this_property": ["r²SCAN+rVV10 single point with independent-particle optics (4 atoms, 490 k-points, 245-point k-mesh for the optics, 74 bands, k·p interpolation between the k-points): 36 s on 4 vCPUs (AMD EPYC)."]}}